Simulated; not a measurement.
{"formula": "Ca2VPt4Ge3", "space_group": "P-4m2", "property": "relaxed structure and formation energy", "method": {"name": "r²SCAN", "program": "our DFT code", "known_error": "On magnetic metals in our tests, it missed measured formation enthalpies by 0.08 eV per atom and volumes by 2% on average. Its competing phases and elements may have used any of our builds. Put on one zero, their energies agreed within 0.13 meV per atom in nine of ten, but about one magnetic run in fifty ended in another state."}, "notes": ["A learned potential took the relaxation's first steps, and DFT finished it. No distortion of lower symmetry was looked for, except any that an order of spins or orbitals brings, so the crystal may be unstable against one.", "The values with spin–orbit coupling rest on a further run, with no atom moved and the spins started along c. All the others leave it out. In our tests on six compounds, our DFT code and VASP differed by 0.01 eV per atom on average in the coupling's effect on the formation energy.", "The hull is built from a list of measured and predicted phases of these elements, in the same method. Most of those were relaxed by a learned potential and then loosely by DFT, which in a few left the potential's cell as it was.", "In our tests the cohesive energies of 22 transition metals missed by 0.4 eV per atom on average, and a compound carries its elements' errors in proportion.", "The states at the Fermi level are averaged over about 0.1 eV.", "A label such as Pt1 counts that element's sites, in the structure's order.", "Our list of phases has no other structure of this formula, so none was compared.", "r²SCAN can give a metal moments that are too large, or that the real one lacks, and can choose the wrong order."], "caution": "Some of these results are doubtful; see the notes after them.", "structure": {"cell": {"a": 4.119, "c": 10.834}, "sites": [["Ca", "2g", 0, 0.5, 0.254], ["V", "1a", 0, 0, 0], ["Pt", "1c", 0.5, 0.5, 0.5], ["Pt", "1d", 0, 0, 0.5], ["Pt", "2g", 0, 0.5, 0.8627], ["Ge", "1b", 0.5, 0.5, 0], ["Ge", "2g", 0, 0.5, 0.6383]], "relaxed_in": "r²SCAN", "before_relaxation": {"source": "a calculated one from the Alexandria database", "space_group": "P-4m2", "cell": {"a": 4.139, "c": 10.917}, "sites": [["Ca", "2g", 0, 0.5, 0.254], ["V", "1a", 0, 0, 0], ["Pt", "1c", 0.5, 0.5, 0.5], ["Pt", "1d", 0, 0, 0.5], ["Pt", "2g", 0, 0.5, 0.8648], ["Ge", "1b", 0.5, 0.5, 0], ["Ge", "2g", 0, 0.5, 0.6396]]}}, "values": {"formation_energy_eV_per_atom": -0.808, "energy_above_hull_meV_per_atom": 45, "cohesive_energy_eV_per_atom": 5.13, "band_gap_eV": 0.0, "states_at_fermi_level_per_eV_per_atom": 0.48, "unenhanced_sommerfeld_coefficient_mJ_per_K2_per_mol_of_atoms": 1.14, "density_g_per_cm3": 10.2, "volume_Å3_per_atom": 18.38, "magnetic_order": "antiferromagnetic", "kind_of_order_is_decided_in_this_method": true, "net_moment_μB_per_formula_unit": 0.0, "formation_energy_with_spin_orbit_eV_per_atom": -0.793, "band_gap_with_spin_orbit_eV": 0.0, "states_at_fermi_level_with_spin_orbit_per_eV_per_atom": 0.48, "dimensions_of_bonding": 3, "is_polar": false, "nearest_neighbours_Å": {"Pt–Ge": 2.43, "V–Pt": 2.54, "Ca–Ge": 3.14}, "neighbours": {"Ca": "6 Ge (4 at 3.14 and 2 at 3.44 Å), 8 Pt (4 at 3.18 and 4 at 3.37 Å) and 2 V at 3.44 Å", "V": "4 Pt at 2.54 Å, 4 Ge at 2.91 Å and 4 Ca at 3.44 Å [distorted cuboctahedron]", "Pt1 and Pt2": "4 Ge at 2.55 Å, 4 Pt at 2.91 Å and 4 Ca at 3.37 Å", "Pt3": "3 Ge (1 at 2.43 and 2 at 2.54 Å), 2 V at 2.54 Å and 4 Ca at 3.18 Å", "Ge1": "4 Pt at 2.54 Å, 4 V at 2.91 Å and 4 Ca at 3.44 Å [distorted cuboctahedron]", "Ge2": "5 Pt (1 at 2.43 and 4 at 2.55 Å) and 4 Ca at 3.14 Å"}, "lowest_mixture_of_other_formulas": [{"formula": "CaPt2Ge2", "space_group": "P2_1/c", "share_of_atoms": 0.5, "formation_energy_eV_per_atom": -0.848, "structure_is_from": "OQMD"}, {"formula": "CaPtGe", "space_group": "Pnma", "share_of_atoms": 0.3, "formation_energy_eV_per_atom": -0.979, "structure_is_from": "the Materials Project"}, {"formula": "VPt", "space_group": "Pmma", "share_of_atoms": 0.2, "formation_energy_eV_per_atom": -0.678, "structure_is_from": "the Materials Project"}], "energy_above_that_mixture_meV_per_atom": 45}, "notes_on_the_results": {"notes": ["The formation energy is relative to fcc Ca, bcc V, fcc Pt and diamond Ge.", "A non-collinear magnetic order, of which none was calculated, is likely to be lower.", "In its magnetic order, a distortion strains the crystal by up to 0.3%, which is averaged out in the structure that is given."]}, "run_times": {"relaxation_and_ground_state": ["The learned potential PET-OMat, first guess at the structure, which DFT may not use (10 atoms): 13 s on 4 vCPUs (AMD EPYC).", "Our DFT code, r²SCAN single point, 4 runs (10 atoms): from 18 s (256 k-points, light settings) to 31 s (392 k-points, spin-polarised, light settings) on 4 vCPUs (AMD EPYC), summing to 93 s.", "Our DFT code, r²SCAN single point, 12 runs (spin-polarised): from 15 s (10 atoms, 512 k-points, light settings) to 4.6 min (40 atoms, 180 k-points) on 16 vCPUs (AMD EPYC), summing to 14 min.", "Our DFT code, r²SCAN relaxation, 3 runs (spin-polarised, 5 steps): from 16 s (10 atoms, 196 k-points) to 2.7 min (40 atoms, 72 k-points) on 16 vCPUs (AMD EPYC), summing to 3.8 min.", "Our DFT code, r²SCAN single point with band energies (40 atoms, 180 k-points, bands at 76 k-points, spin-polarised): 6.2 min on 16 vCPUs (AMD EPYC).", "Our DFT code, r²SCAN single point with density of states (40 atoms, 36 k-points, 288-point k-mesh for the density of states, spin-polarised): 2.9 min on 16 vCPUs (AMD EPYC).", "Our DFT code, r²SCAN+SOC single point with density of states (40 atoms, 36 k-points, 288-point k-mesh for the density of states): 8.4 min on 16 vCPUs (AMD EPYC).", "Together these used 9.6 vCPU-hours."]}}